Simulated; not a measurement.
{"formula": "HfZr2Fe", "space_group": "C2/m", "property": "relaxed structure and formation energy", "method": {"name": "r²SCAN", "program": "dft", "known_error": "On magnetic metals in our tests, it missed measured formation enthalpies by 0.08 eV per atom and volumes by 2% on average. Its competing phases and elements may have used any of our builds. Put on one zero, their energies agreed within 0.13 meV per atom in nine of ten, but about one magnetic run in fifty ended in another state."}, "notes": ["A learned potential took the relaxation's first steps, and DFT finished it. No distortion of lower symmetry was looked for, except any that an order of spins or orbitals brings, so the crystal may be unstable against one.", "The values with spin–orbit coupling rest on a further run, with no atom moved and the spins started along c. All the others leave it out.", "The hull is built from a list of measured and predicted phases of these elements, in the same method. Most of those were relaxed by a learned potential and then loosely by DFT, which in a few left the potential's cell as it was.", "In our tests the cohesive energies of 22 transition metals missed by 0.4 eV per atom on average, and a compound carries its elements' errors in proportion.", "The states at the Fermi level are averaged over about 0.1 eV.", "A label such as Zr1 counts that element's sites, in the structure's order.", "The formation energy is relative to hcp Hf, ω-Zr (lower in r²SCAN than its usual form) and ferromagnetic bcc Fe.", "Our list of phases has no other structure of this formula, so none was compared.", "r²SCAN puts the magnetic metals Cr, Fe and Co too low in energy beside many of their compounds, so one that has been made can seem unstable, most of all where that element is among its competing phases. In our tests, the formation energies of CoSb, Co₂P, Zr₂Co, HfCo₂, FeGe, FeSi and Cr₃Si lay about 0.1 to 0.2 eV per atom above measured ones, but those of Pt's alloys with Cr or Fe (CrPt₃, FePt, FePt₃ and Fe₃Pt) lay about as far below.", "r²SCAN can give a metal moments that are too large, or that the real one lacks, and can choose the wrong order."], "caution": "Some of these results are doubtful; see the notes after them.", "values": {"formation_energy_eV_per_atom": 0.004, "energy_above_hull_meV_per_atom": 111, "cohesive_energy_eV_per_atom": 5.6, "band_gap_eV": 0.0, "states_at_fermi_level_per_eV_per_atom": 0.89, "unenhanced_sommerfeld_coefficient_mJ_per_K2_per_mol_of_atoms": 2.09, "density_g_per_cm3": 8.7, "volume_Å3_per_atom": 19.88, "magnetic_order": "antiferromagnetic", "kind_of_order_is_decided_in_this_method": true, "net_moment_μB_per_formula_unit": 0.0, "formation_energy_with_spin_orbit_eV_per_atom": 0.001, "band_gap_with_spin_orbit_eV": 0.0, "states_at_fermi_level_with_spin_orbit_per_eV_per_atom": 0.9, "dimensions_of_bonding": 3, "is_polar": false, "nearest_neighbours_Å": {"Zr–Fe": 2.6, "Hf–Fe": 2.66}, "neighbours": {"Hf": "3 Fe (2 at 2.66 and 1 at 3.38 Å, the nearest two 76° apart), 9 Zr at 3.22 to 3.49 Å and 2 Hf at 3.27 Å", "Zr1": "3 Fe (2 at 2.62 and 1 at 3.24 Å, the nearest two 77° apart), 6 Zr at 3.17 to 3.41 Å and 5 Hf (2 at 3.22, 2 at 3.28 and 1 at 3.49 Å)", "Zr2": "3 Fe (2 at 2.60 and 1 at 2.91 Å), 6 Zr at 3.07 to 3.41 Å and 4 Hf (2 at 3.28 and 2 at 3.30 Å)", "Fe": "6 Zr at 2.60 to 3.24 Å, 3 Hf (2 at 2.66 and 1 at 3.38 Å) and 2 Fe at 3.27 Å"}, "lowest_mixture_of_other_formulas": [{"formula": "HfFe2", "space_group": "Fd-3m", "share_of_atoms": 0.375, "formation_energy_eV_per_atom": -0.256, "structure_is_from": "the Materials Project"}, {"formula": "HfZr2", "space_group": "P6/mmm", "share_of_atoms": 0.375, "formation_energy_eV_per_atom": -0.03, "structure_is_from": "OQMD"}, {"formula": "Zr", "share_of_atoms": 0.25}], "energy_above_that_mixture_meV_per_atom": 111}, "structure": {"cell": {"a": 10.938, "b": 3.274, "c": 8.886, "beta": 91.83}, "sites": [["Hf", "4i", 0.0726, 0, 0.2587], ["Zr", "4i", 0.3614, 0, 0.4369], ["Zr", "4i", 0.3676, 0, 0.0529], ["Fe", "4i", 0.2366, 0, 0.7628]], "relaxed_in": "r²SCAN", "before_relaxation": {"source": "a calculated one from the Alexandria database", "space_group": "Cmcm", "cell": {"a": 3.25, "b": 10.766, "c": 9.022}, "sites": [["Hf", "4c", 0, 0.08, 0.25], ["Zr", "8f", 0, 0.3641, 0.0583], ["Fe", "4c", 0, 0.7691, 0.25]]}}, "notes_on_the_results": {"notes": ["The crystal's relaxation began in space group Cmcm with 8 atoms in the primitive cell, and didn't keep that symmetry.", "Against the structure on which the magnetic orders were first compared, the lowest one's relaxation strains the crystal by up to 1.7% and shifts atoms by up to 0.12 Å."]}, "run_times": {"relaxation_and_ground_state": ["The learned potential PET-OMat, first guess at the structure, which DFT may not use (8 atoms): 9 s on 4 vCPUs (AMD EPYC).", "r²SCAN single point, 8 runs (8 atoms): from 12 s (288 k-points, light settings) to 44 s (288 k-points, spin-polarised, light settings) on 4 vCPUs (AMD EPYC), summing to 3.6 min.", "r²SCAN single point, 18 runs (spin-polarised): from 16 s (16 atoms, 144 k-points, light settings) to 64 s (32 atoms, 72 k-points, light settings) on 16 vCPUs (AMD EPYC), summing to 9.7 min.", "r²SCAN relaxation, 4 runs: from 9 s (8 atoms, 288 k-points, 8 steps) to 52 s (16 atoms, 144 k-points, spin-polarised, 7 steps) on 16 vCPUs (AMD EPYC), summing to 2.1 min.", "r²SCAN single point with band energies (16 atoms, 320 k-points, bands at 180 k-points, spin-polarised): 1.9 min on 16 vCPUs (AMD EPYC).", "r²SCAN single point with density of states (16 atoms, 81 k-points, 648-point k-mesh for the density of states, spin-polarised): 49 s on 16 vCPUs (AMD EPYC).", "r²SCAN+SOC single point with density of states (16 atoms, 81 k-points, 648-point k-mesh for the density of states): 2.4 min on 16 vCPUs (AMD EPYC).", "Together these used 4.8 vCPU-hours."]}}